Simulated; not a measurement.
{"fragment": "SiHCH3", "formula": "SiCH4", "face": "CsCl-type RuSi(110)", "about": "Part of a network of reactions for the thermal atomic layer deposition of RuSi on itself. The slab was cut from the crystal at rev-vdW-DF2's lattice (a = 2.931 Å), and is 6.3 Å thick, with its lowest 50% of atoms held and Ru and Si outermost. In rev-vdW-DF2 it had the lowest surface energy of 8 endings of 5 low-index faces that aren't polar, each in its smallest cell, at chemical potentials midway between those of the film's equilibria with its two neighbouring solids. In rev-vdW-DF2's tests of this slab with Cl, CO and an adatom, a finer k-mesh than the energies' moved an energy of adsorption by up to 0.03 eV (1.5%), a wider cell (where the site was the same) by 0.02 eV (1.1%), and more held layers by 0.04 eV (2.2%), where the percentages are of those energies' mean size. The film is taken to be this form of the crystal, though it may grow in another, or be amorphous.", "method": "Plane-wave PAW DFT. rev-vdW-DF2 made the structures and vibrations, from starts that learned potentials proposed, and r²SCAN+rVV10, optB88-vdW and RPBE are single points on those structures. optB88-vdW is close kin to rev-vdW-DF2, so their agreement shows little, and RPBE has no dispersion, so it binds large fragments too weakly. A star marks what is adsorbed. Each fragment is alone in its cell on a clean face, where a film that grows is crowded and rough. Energies are electronic, with no zero-point energy unless they say so. The slab is Ru32Si32, with its lowest 32 atoms held, in a cell of 0.97 nm² by 22.5 Å, with a dipole correction. Its k-mesh is 2×2 shifted for structures and 3×3 for energies, which are extrapolated from a Gaussian smearing of 0.2 eV. Each energy had a search for lower electronic states. rev-vdW-DF2's also tested for a magnet, and the other methods have spin only where it found one. Free molecules and solids were relaxed in rev-vdW-DF2 too, in cells and meshes of their own, and each method has one cutoff for them and the slab. Atoms count as bonded within 1.22 times the sum of their covalent radii plus 0.1 Å, and hollows of different stacking aren't told apart. Wavenumbers are with the slab held still, so by the reduced mass the stretch of a bond to one of its atoms is too low, by up to about half where that atom is much the lighter.", "search": "The learned potential PET-MAD relaxed 40 starts, which were made by docking it at random sites. It then tried 16 changes to the lowest. Another learned potential relaxed 96 more starts. DFT relaxed 3 of the proposed structures.", "known_errors": ["Against 9 binding energies of H, O and small molecules on Ru, Rh and Ir, derived from measurements, the mean absolute error was 0.33 eV (29% of the mean size) in rev-vdW-DF2, 0.49 (43%) in r²SCAN+rVV10, 0.33 (29%) in optB88-vdW and 0.29 (25%) in RPBE. In rev-vdW-DF2, all of them were too strong. RPBE's error is mostly that of NH₃ and two alkanes, which it binds too weakly or not at all. In rev-vdW-DF2, 7 differences between them of over 0.2 eV (0.61 on average) were 25% off, and 100% had the right sign. So rev-vdW-DF2 missed our pass mark (0.2 eV and 25%, with differences under 50% off and 85% right in sign). Trends between faces are barely tested. No measured case had a halogen, a precursor or a large ligand, or was on Mo or a compound.", "A random 75 early fragments were searched again, about three times as hard and from another seed. In rev-vdW-DF2 that found a state over 0.1 eV lower (3% of a mean formation energy) in 6 of them, by at most 0.8 eV. The larger ones among them had had about 50 to 65 starts on PET-MAD, where later ones have 112."], "first_starts_that_became_something_else_on_PET-MAD": {"SiCH3* + H*": 5}, "formation_energy_eV": {"reaction": "CH4(g) + SiH4(g) → SiHCH3* + 2 H2(g)", "rev-vdW-DF2": -0.71, "r²SCAN+rVV10": -0.81, "optB88-vdW": -0.53, "RPBE": -0.04, "range": "0.77 eV, 147% of their mean size (0.28 eV without RPBE)", "signs": "agree"}, "in_rev-vdW-DF2": {"bonded": "Si to 2 Ru and 1 Si; H to 1 Ru", "bonds_to_the_slab_Å": {"Si5–Ru(s)": [2.31, 2.4], "Si5–Si(s)": [2.45], "H6–Ru(s)": [1.7]}, "own_bonds_Å": {"C1–H2": 1.1, "C1–H3": 1.1, "C1–H4": 1.1, "C1–Si5": 1.87, "Si5–H6": 1.8}, "bader_charge_e": 0.35, "bader_charges_e": {"C1": -0.73, "H2": 0.04, "H3": 0.04, "H4": 0.04, "Si5": 1.32, "H6": -0.36}, "work_function_eV": {"clean": 5.14, "with_it": 4.39}, "d_band_centre_of_the_bonded_atoms_when_clean_eV": -1.33, "largest_move_of_a_slab_atom_Å": 0.2, "wavenumbers_cm-1": "74 101 122 168 233 294 403 704 724 738 831 1220 1388 1393 1686 2942 3019 3040", "poses_and_their_eV_above_it_on_the_structures_mesh": [["Si to 2 Ru and 1 Si; H to 1 Ru", 0.0], ["Si to 2 Ru and 1 Si", 0.07]], "structure_Å": "C1 0.00 0.00 3.51; H2 0.96 0.47 3.77; H3 0.03 -1.07 3.75; H4 -0.80 0.47 4.10; Si5 -0.35 0.25 1.69; H6 -1.83 -0.78 1.71; Si(s) 0.99 -0.83 -0.05; Ru(s) -0.08 1.70 -0.09; Ru(s) -1.79 -0.70 0.01"}, "run_times": ["a search for a fragment's poses with the learned potential PET-MAD (70 atoms): 196 s on 16 vCPUs (AMD EPYC).", "relaxations with a learned potential, and not DFT (70 atoms): 17 s on one shared H100.", "rev-vdW-DF2 relaxation of a slab, 4 runs (64 to 70 atoms): 22 to 152 s each on 16 vCPUs (AMD EPYC).", "rev-vdW-DF2 single point on a slab, with a search for lower electronic states, 3 runs (64 to 70 atoms): 13 to 218 s each on 16 vCPUs (AMD EPYC).", "r²SCAN+rVV10 single point on a slab, with a search for lower electronic states, 2 runs (64 to 70 atoms): 57 to 116 s each on 16 vCPUs (AMD EPYC).", "optB88-vdW single point on a slab, with a search for lower electronic states, 2 runs (64 to 70 atoms): 25 to 42 s each on 16 vCPUs (AMD EPYC).", "RPBE single point on a slab, with a search for lower electronic states, 2 runs (64 to 70 atoms): 15 to 30 s each on 16 vCPUs (AMD EPYC).", "rev-vdW-DF2 force constants of an adsorbate by finite differences in the DFT code (70 atoms): 585 s on 16 vCPUs (AMD EPYC)."]}